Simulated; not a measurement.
{"formula": "Sn3S4", "space_group": "C2/m", "property": "phonon spectrum", "method": {"name": "harmonic phonons by finite displacements in r²SCAN+rVV10", "program": "The DFT code for the forces and phonopy 4.13 for the interpolation, with our own scripts for the force constants and sums", "known_error": "In our tests of r²SCAN on insulators without moments, the highest optical frequency at Γ, without any longitudinal shift, was typically 1.3% from the measured one (91 crystals) and the entropy at 298 K 1.2% (62), with nine in ten within about 6 and 4%, but one soft polar mode was 30% too low."}, "notes": ["The force constants are from frozen waves at 6 distinct wavevectors, on a superlattice that is at least 7 Å across.", "The LO–TO splitting is from Born charges and ε∞ found by perturbation theory with r²SCAN.", "The optical frequencies at Γ are without the shift of the longitudinal modes.", "The sums over the modes are given whether or not the crystal survives to each temperature, and leave out anharmonicity and thermal expansion.", "An instability between the calculated wavevectors could be missed, as could a weak one to a uniform strain.", "The Debye temperature is that of a Debye spectrum with the same mean frequency, and can lie far from the usual one, which rests on the sound waves.", "The dispersion's lines are in the reciprocal axes of the conventional cell, and run from Γ up to the wave that doubles the primitive cell. A point with * is interpolated, which is least sure for the lowest branches, and can make a real mode imaginary. At ζ = 0 the longitudinal modes have their shift for that direction. On a superlattice under 10 Å across, a low mode with * can be off by half or more, as one was in our test of HfVGe. Here the interpolation may well make the lowest modes too soft.", "Wavevectors q are in the reciprocal axes of the conventional cell.", "The values leave out spin–orbit coupling."], "caution": "Some of these results are doubtful; see the notes after them.", "values": {"has_imaginary_modes": false, "highest_frequency_cm-1": 330, "optical_frequencies_at_gamma_cm-1": [48, 49, 70, 70, 103, 120, 129, 134, 181, 193, 198, 206, 244, 248, 265, 281, 287, 308], "highest_longitudinal_frequency_at_gamma_cm-1": 330, "frequencies_at_zone_boundary_cm-1": {"q = (0, 0, 1/2)": [27, 36, 48, 54, 61, 76, 83, 115, 120, 120, 121, 180, 198, 201, 212, 243, 248, 269, 275, 310, 312], "q = (1, 0, 0)": [28, 31, 46, 57, 70, 72, 75, 95, 106, 128, 167, 171, 192, 195, 228, 235, 248, 275, 281, 310, 315], "q = (1/2, 1/2, 0)": [31, 49, 70, 79, 79, 97, 111, 114, 126, 136, 168, 179, 193, 218, 236, 252, 262, 274, 280, 292, 301], "q = (1/2, 1/2, 1/2)": [32, 46, 62, 73, 80, 97, 107, 110, 131, 139, 164, 180, 185, 213, 232, 253, 265, 274, 280, 286, 301], "q = (1, 0, 1/2)": [36, 46, 47, 55, 61, 63, 83, 90, 117, 123, 150, 185, 195, 195, 226, 235, 247, 262, 290, 300, 329]}, "dispersion_cm-1": {"(ζ, 0, 0)": {"ζ = 0": [0, 0, 0, 48, 49, 70, 76, 120, 125, 134, 152, 187, 193, 198, 206, 244, 248, 280, 281, 308, 313], "ζ = 1/4*": [6, 13, 22, 49, 50, 70, 76, 117, 124, 130, 156, 188, 189, 197, 210, 244, 248, 279, 282, 309, 314], "ζ = 1/2*": [14, 23, 43, 51, 52, 70, 74, 110, 119, 128, 162, 180, 189, 197, 217, 242, 248, 277, 282, 310, 314], "ζ = 3/4*": [23, 29, 48, 56, 63, 70, 73, 102, 110, 128, 165, 173, 191, 196, 224, 238, 248, 276, 281, 310, 315], "ζ = 1": [28, 31, 46, 57, 70, 72, 75, 95, 106, 128, 167, 171, 192, 195, 228, 235, 248, 275, 281, 310, 315]}, "(0, ζ, 0)": {"ζ = 0": [0, 0, 0, 49, 55, 70, 70, 103, 120, 129, 134, 181, 193, 198, 244, 247, 265, 281, 285, 287, 308], "ζ = 1/4*": [20, 32, 35, 68, 88, 95, 103, 118, 118, 126, 129, 179, 198, 225, 241, 253, 260, 273, 275, 293, 300], "ζ = 1/2*": [33, 46, 70, 78, 80, 97, 109, 118, 120, 138, 168, 184, 186, 224, 228, 253, 270, 273, 278, 288, 302], "ζ = 3/4*": [25, 51, 54, 65, 83, 101, 104, 104, 120, 126, 138, 181, 196, 226, 236, 251, 259, 263, 284, 288, 303], "ζ = 1": [28, 31, 46, 57, 70, 72, 75, 95, 106, 128, 167, 171, 192, 195, 228, 235, 248, 275, 281, 310, 315]}, "(0, 0, ζ)": {"ζ = 0": [0, 0, 0, 48, 49, 70, 88, 103, 120, 131, 134, 193, 198, 206, 218, 244, 248, 267, 281, 308, 309], "ζ = 1/8*": [11, 13, 16, 48, 53, 69, 88, 105, 120, 129, 132, 191, 197, 208, 215, 244, 248, 267, 281, 308, 310], "ζ = 1/4*": [20, 24, 31, 50, 62, 67, 88, 108, 120, 124, 129, 186, 197, 210, 210, 244, 248, 268, 279, 309, 311], "ζ = 3/8*": [25, 33, 43, 52, 63, 71, 86, 112, 120, 121, 124, 182, 197, 204, 212, 243, 248, 269, 276, 309, 312], "ζ = 1/2": [27, 36, 48, 54, 61, 76, 83, 115, 120, 120, 121, 180, 198, 201, 212, 243, 248, 269, 275, 310, 312]}}, "density_of_states": {"bin_width_cm-1": 20, "percent_of_modes": [1, 6, 8, 9, 8, 10, 9, 2, 2, 9, 2, 7, 8, 9, 7, 4, 0]}, "mean_frequency_cm-1": 163, "mean_frequency_by_element_cm-1": {"Sn": 101, "S": 210}, "debye_temperature_of_the_mean_frequency_K": 313, "widest_gap_cm-1": 0, "zero_point_energy_meV_per_atom": 30.4, "vibrational_free_energy_meV_per_atom": {"50 K": 29, "100 K": 24, "200 K": 1, "298 K": -32, "600 K": -176, "1000 K": -427}, "vibrational_entropy_J_per_K_mol_atoms": {"50 K": 6.0, "100 K": 14.5, "200 K": 27.8, "298 K": 36.8, "600 K": 53.7, "1000 K": 66.3}, "isochoric_heat_capacity_J_per_K_mol_atoms": {"50 K": 8.6, "100 K": 15.9, "200 K": 21.7, "298 K": 23.4, "600 K": 24.5, "1000 K": 24.8}, "isochoric_specific_heat_at_298_K_J_per_g_K": 0.338, "mean_on_site_force_constant_N_per_m": {"Sn": 102, "S": 94}, "rms_displacement_along_one_axis_at_298_K_Å": null, "rms_displacement_along_one_axis_at_0_K_Å": null, "rms_displacement_by_axis_at_298_K_Å": null}, "structure": {"cell": {"a": 15.052, "b": 3.766, "c": 6.293, "beta": 108.37}, "sites": [["Sn", "2a", 0, 0, 0], ["Sn", "4i", 0.2588, 0, 0.2745], ["S", "4i", 0.1462, 0, 0.8425], ["S", "4i", 0.4189, 0, 0.7339]], "relaxed_in": "r²SCAN+rVV10", "starting_structure": "a calculated one from the Alexandria database"}, "ground_state": {"method": "r²SCAN+rVV10", "program": "dft", "energy_above_hull_meV_per_atom": 90, "magnetic_order": "none"}, "notes_on_the_results": {"notes": ["No mode is imaginary at the wavevectors that were calculated. Between them the interpolation dips to 12i cm⁻¹ in a few modes, which is probably its own error. Calculated directly at q = (5/8, 1/8, 0), where it gave 10i, the lowest mode is 27 cm⁻¹.", "The zone's boundary is listed only where a wave doubles the cell. The softest mode there has 78% of its kinetic energy on Sn and 22% on S, and moves the atoms mostly along a. Sn moves furthest.", "The spectrum has no gap wider than 6 cm⁻¹.", "The displacements are unsettled and may be far off, and the sums at 50 to 200 K are less sure than the rest, since they rest on the longest waves, which the interpolation makes too soft.", "The remaining notes are on the crystal's structure and ground state.", "In r²SCAN+rVV10, a gap as narrow as this crystal's is often half the real one, or less."]}, "run_times": {"this_property": ["r²SCAN+rVV10 single point, 77 runs: from 7 s (7 atoms, 384 k-points) to 3.4 min (56 atoms, 48 k-points) on 16 vCPUs (AMD EPYC), summing to 46 min.", "r²SCAN DFPT permittivity and Born charges with their ground state (7 atoms, 225 k-points, 450-point k-mesh for the density and further k-points of its own for the field's response): 4.0 min on 4 vCPUs (Intel Xeon Platinum 8488C).", "phonopy, phonon spectrum and thermal properties from given force constants (7 atoms): 2 s on 4 vCPUs (AMD EPYC).", "phonopy, phonon density of states from given force constants (7 atoms): 2 s on 4 vCPUs (AMD EPYC).", "phonopy, phonon dispersion from given force constants (7 atoms): 1 s on 4 vCPUs (AMD EPYC).", "Together these used 13 vCPU-hours."]}}